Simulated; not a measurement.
{"formula": "ScPt2Sn", "space_group": "Fm-3m", "property": "relaxed structure and formation energy", "method": {"name": "r²SCAN", "program": "our DFT code", "known_error": "On alloys and other crystals with few anions or none in our tests, it missed measured formation enthalpies by 0.05 eV per atom and volumes by 1.5% on average. Its competing phases and elements may have used one too. Put on one zero, their energies agreed within 0.13 meV per atom in nine of ten, but about one magnetic run in fifty ended in another state."}, "notes": ["A learned potential took the relaxation's first steps, and DFT finished it. No distortion of lower symmetry was looked for, except any that an order of spins or orbitals brings, so the crystal may be unstable against one.", "The values with spin–orbit coupling rest on a further run, with no atom moved. All the others leave it out. In our tests on six compounds, our DFT code and VASP differed by 0.01 eV per atom on average in the coupling's effect on the formation energy.", "The hull is built from a list of measured and predicted phases of these elements, in the same method. Most of those were relaxed by a learned potential and then loosely by DFT, which in a few left the potential's cell as it was.", "In our tests the cohesive energies of 22 transition metals missed by 0.4 eV per atom on average, and a compound carries its elements' errors in proportion.", "The states at the Fermi level are averaged over about 0.1 eV.", "The formation energy is relative to hcp Sc (ferromagnetic in r²SCAN, unlike the real metal; the moments lower it by about 40 meV per atom), fcc Pt and grey Sn.", "A real form can lie above another if it is made at high pressure or temperature. DFT can also misrank two forms, as r²SCAN puts rutile above anatase, and hcp Co above bcc.", "r²SCAN puts grey tin, the reference for Sn, about 0.1 eV per atom too far below white tin, the metal (against the real difference in Mehl et al., arXiv:2010.07168). So a metal's formation energy can be about 0.1 eV too high for each Sn atom, as our fit to measured intermetallics also finds, with a wide scatter. That changes its energy above the hull only where elemental Sn is a competing phase."], "caution": "Some of these results are doubtful; see the notes after them.", "values": {"formation_energy_eV_per_atom": -0.931, "energy_above_hull_meV_per_atom": 97, "cohesive_energy_eV_per_atom": 5.59, "band_gap_eV": 0.0, "states_at_fermi_level_per_eV_per_atom": 0.47, "unenhanced_sommerfeld_coefficient_mJ_per_K2_per_mol_of_atoms": 1.1, "density_g_per_cm3": 12.98, "volume_Å3_per_atom": 17.72, "magnetic_order": "none", "formation_energy_with_spin_orbit_eV_per_atom": -0.888, "band_gap_with_spin_orbit_eV": 0.0, "states_at_fermi_level_with_spin_orbit_per_eV_per_atom": 0.48, "dimensions_of_bonding": 3, "is_polar": false, "nearest_neighbours_Å": {"Pt–Sn": 2.84, "Sc–Pt": 2.84}, "neighbours": {"Sc": "8 Pt at 2.84 Å and 6 Sn at 3.28 Å", "Pt": "4 Sc at 2.84 Å, 4 Sn at 2.84 Å and 6 Pt at 3.28 Å", "Sn": "8 Pt at 2.84 Å and 6 Sc at 3.28 Å"}, "lowest_mixture_of_other_formulas": [{"formula": "ScPtSn", "space_group": "F-43m", "share_of_atoms": 0.5, "formation_energy_eV_per_atom": -1.107, "structure_is_from": "OQMD"}, {"formula": "ScPt3", "space_group": "Pm-3m", "share_of_atoms": 0.333, "formation_energy_eV_per_atom": -1.119, "structure_is_from": "the Materials Project"}, {"formula": "PtSn", "space_group": "P6_3/mmc", "share_of_atoms": 0.167, "formation_energy_eV_per_atom": -0.607, "structure_is_from": "the Materials Project"}], "energy_above_that_mixture_meV_per_atom": 97}, "measured": ["Measured at an unlisted temperature: a = 6.514 Å (Dwight and Kimball, Journal of the Less-Common Metals 127, 179, 1987; COD 1523489). The relaxed volume is 2.5% larger.", "Measured: volume 17.28 Å³/atom (diffraction)."], "structure": {"cell": {"a": 6.569}, "sites": [["Sc", "4a", 0, 0, 0], ["Pt", "8c", 0.25, 0.25, 0.25], ["Sn", "4b", 0.5, 0.5, 0.5]], "relaxed_in": "r²SCAN", "before_relaxation": {"source": "a measured one from the Crystallography Open Database", "space_group": "Fm-3m", "cell": {"a": 6.514}, "sites": [["Sc", "4a", 0, 0, 0], ["Pt", "8c", 0.25, 0.25, 0.25], ["Sn", "4b", 0.5, 0.5, 0.5]]}}, "notes_on_the_results": {"notes": ["In a separate calculation of its elastic constants at 0 K, a strain lowered the structure's energy, so it came out mechanically unstable. These values are for it undistorted.", "Another structure of this formula, one built by analogy with a form of YPt₂Sn, in space group P6_3/mmc, lies 81 meV per atom below the crystal. That structure has a formation energy of −1.012 eV per atom and 18.6 Å³ per atom, and is listed with 8 atoms in its primitive cell. On its own mesh of k-points, that structure's gap is zero in r²SCAN.", "The ScPtSn in the mixture lies 28 meV per atom below a measured form, which is in space group P-62c (COD 7222598).", "The relaxed crystal is itself among the listed phases, one from the Materials Project, and the Materials Project or the COD lists a sample in its space group.", "No lower state came from starting with parallel spins."]}, "run_times": {"relaxation_and_ground_state": ["Our DFT code, r²SCAN single point, 4 runs (4 atoms): from 5 s (432 k-points, light settings) to 6 s (432 k-points, spin-polarised, light settings) on 4 vCPUs (AMD EPYC), summing to 22 s.", "Our DFT code, r²SCAN relaxation, 2 runs (4 atoms, 4 steps): 8 s (8×8×8 k-mesh) and 16 s (14×14×14 k-mesh) on 4 vCPUs (AMD EPYC).", "Our DFT code, r²SCAN single point with band energies (4 atoms, 9×9×9 k-mesh, bands at 108 k-points): 7 s on 4 vCPUs (AMD EPYC).", "Our DFT code, r²SCAN single point with density of states (4 atoms, 2,000 k-points): 8 s on 4 vCPUs (AMD EPYC).", "Our DFT code, r²SCAN+SOC single point with density of states (4 atoms, 2,000 k-points): 9 s on 16 vCPUs (AMD EPYC).", "Together these used 6.5 vCPU-minutes."]}}